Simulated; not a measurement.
{"formula": "Ni5AsTe2", "space_group": "I4/mmm", "property": "surface energy and work function", "of": {"face": "(0 0 1)", "termination": "Te, with 2 Ni at 1.65 Å beneath it as cut"}, "method": {"name": "r²SCAN+rVV10 on a slab", "program": "dft", "known_error": "In our r²SCAN tests, work functions were 0.2 eV too low on average and up to 0.7 (37 faces of 16 crystals), and five elements' mean surface energies within 21% of measurement; compounds' are untested."}, "notes": ["The surface stress is rough: in our test on one face of a metal, it went from 0.8 to 1.9 N/m with the mesh and the thickness.", "Layers, chains or molecules can stay where the learned potential left them, with forces under the limit, so the outer atoms' moves are unsure.", "The cut breaks no bond between nearest neighbours.", "The slab is bare and stoichiometric. A learned potential (PET-OMat) chose its cut and starting positions, from which r²SCAN+rVV10 relaxed it. A reconstruction may have been missed, and no other thickness was tried.", "The values leave out spin–orbit coupling."], "structure": {"cell": {"a": 3.72, "c": 18.651}, "sites": [["Ni", "2a", 0, 0, 0], ["Ni", "8g", 0, 0.5, 0.0857], ["As", "2b", 0, 0, 0.5], ["Te", "4e", 0, 0, 0.1744]], "relaxed_in": "r²SCAN+rVV10", "starting_structure": "a calculated one from the Alexandria database", "slab": {"atoms": 16, "thickness_A": 18.7, "surface_cell": {"a": 3.72, "b": 3.72, "gamma": 90.0}}}, "values": {"surface_energy_J_per_m2": 0.25, "cleavage_energy_meV_per_A2": 31.8, "work_function_eV": 4.31, "tensile_surface_stress_averaged_over_directions_N_per_m": 0.3, "outer_atoms_move_out_from_slab_middle_A": {"Te": -0.01}}, "ground_state": {"method": "r²SCAN+rVV10", "program": "dft", "energy_above_hull_meV_per_atom": 11, "magnetic_order": "none"}, "run_times": {"this_property": ["The learned potential PET-OMat, first guess at the structure, which DFT may not use (8 atoms): 10 s on 4 vCPUs (AMD EPYC).", "The learned potential PET-OMat, screening and relaxations of candidate slabs (at most 112 atoms, 14 faces): 5.8 min on 16 vCPUs (AMD EPYC).", "r²SCAN+rVV10 relaxation in a fixed cell (16 atoms, 100 k-points, cell with vacuum, 3 steps): 24 s on 16 vCPUs (Intel Xeon).", "r²SCAN+rVV10 single point, 2 runs: 16 s (16 atoms, 225 k-points, cell with vacuum) and 21 s (8 atoms, 1,575 k-points) on 16 vCPUs.", "Together these used 1.8 vCPU-hours."]}}